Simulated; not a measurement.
{"formula": "Ca5Ta4O15", "space_group": "P-3c1", "property": "electronic permittivity and Born charges", "method": {"name": "HSE06 perturbation theory, with the ions held, on the structure from r²SCAN", "program": "dft", "known_error": "In our tests of HSE06 on 19 crystals without moments, the electronic permittivity was typically 2% from the measured one, and at worst 35% too low."}, "notes": ["Those differ slightly, which adds to the error of any difference between the runs, and can by itself fail a check.", "The indices and the reflectance, at normal incidence, hold well below the gap and above the vibrations, and the polarisability is by Clausius and Mossotti's relation. A single permittivity is a mean over directions, and the single index and the reflectance follow from the mean electronic permittivity. The principal indices are listed lowest first, and the birefringence is their spread.", "Tensors have x along a and y in the plane of a and b, and a Born tensor is that of the atom at its site's listed position, with a row for each direction of the field. An element's sites are numbered in the structure's order.", "The structure's stability wasn't tested in HSE06.", "The values leave out spin–orbit coupling.", "The remaining notes are on the crystal's structure and ground state.", "In a wide-gap oxide of Ti, V, Nb, Ta, Mo or W, the gap in r²SCAN is typically 0 to 15% below the measured edge of absorption, by our tests."], "caution": "Some of these results are doubtful; see the notes after them.", "values": {"electronic_permittivity": 4.02, "refractive_index": 2.0, "principal_refractive_indices": [1.934, 2.039, 2.039], "birefringence": 0.104, "reflectance_below_the_gap": 0.112, "electronic_polarisability_Å3_per_formula_unit": 35.7, "electronic_permittivity_tensor": [[4.16, 0, 0], [0, 4.16, 0], [0, 0, 3.74]], "born_charges_e": [{"site": "Ca1", "mean": 2.33, "tensor": [[2.55, 0, 0], [0, 2.55, 0], [0, 0, 1.9]]}, {"site": "Ca2", "mean": 2.81, "tensor": [[2.65, -0.06, 0], [0.06, 2.65, 0], [0, 0, 3.11]]}, {"site": "Ca3", "mean": 2.44, "tensor": [[2.63, -0.23, 0], [0.23, 2.63, 0], [0, 0, 2.06]]}, {"site": "Ta1", "mean": 6.03, "tensor": [[6.34, -0.42, 0], [0.42, 6.34, 0], [0, 0, 5.43]]}, {"site": "Ta2", "mean": 6.97, "tensor": [[7.54, 0.65, 0], [-0.65, 7.54, 0], [0, 0, 5.84]]}, {"site": "O1", "mean": -2.82, "tensor": [[-1.96, 0, 0], [0, -4.04, -1.77], [0, -1.57, -2.46]]}, {"site": "O2", "mean": -2.37, "tensor": [[-1.77, 0.46, 0.31], [0.54, -3.15, -0.67], [0.47, -0.85, -2.19]]}, {"site": "O3", "mean": -2.69, "tensor": [[-1.84, -0.12, -0.1], [-0.24, -3.86, -1.5], [-0.18, -1.43, -2.37]]}]}, "structure": {"cell": {"a": 5.506, "c": 22.698}, "sites": [["Ca", "2a", 0, 0, 0.25], ["Ca", "4d", "1/3", "2/3", 0.0194], ["Ca", "4d", "1/3", "2/3", 0.3671], ["Ta", "4c", 0, 0, 0.0927], ["Ta", "4d", "1/3", "2/3", 0.198], ["O", "6f", 0.4251, 0, 0.25], ["O", "12g", 0.0657, 0.3339, 0.444], ["O", "12g", 0.0823, 0.3248, 0.6549]], "relaxed_in": "r²SCAN", "starting_structure": "a guess, made by putting other elements into another crystal's structure, and relaxing or resizing it with learned potentials"}, "ground_state": {"method": "r²SCAN", "program": "dft", "energy_above_hull_meV_per_atom": 3, "magnetic_order": "none"}, "notes_on_the_results": {"notes": ["The field's k-mesh was a little too coarse. So HSE06's response is corrected by two thirds of the change that r²SCAN shows from that mesh to a converged one, since HSE06's electronic permittivity changed by about that share in our tests. Uncorrected, the mean electronic permittivity is 4.00.", "The remaining notes are on the crystal's structure and ground state.", "Learned potentials relaxed some other structures of this formula and put them higher, and DFT didn't calculate them, so one may still be lower."]}, "run_times": {"this_property": ["HSE06 single point (48 atoms, 9 k-points): 21 s on 16 vCPUs (AMD EPYC).", "HSE06 DFPT permittivity and Born charges with their ground state (48 atoms, 9 k-points): 11 min on 32 vCPUs (AMD EPYC).", "r²SCAN DFPT permittivity and Born charges with their ground state (48 atoms, 9 k-points): 72 s on 16 vCPUs (AMD EPYC).", "r²SCAN DFPT permittivity and Born charges with their ground state (48 atoms, 16 k-points, further k-points of its own for the field's response): 59 s on 16 vCPUs (AMD EPYC).", "Together these used 6.3 vCPU-hours."]}}